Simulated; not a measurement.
{"formula": "Ce8Sb2S15", "space_group": "I4_1cd", "property": "a calculation that gave no result", "of": "relaxed structure and ground state", "method": {"name": "rVV10", "program": "VASP 6.6.1", "in_general": "The crystal is relaxed with density functional theory in VASP, a plane-wave PAW code, using rVV10, a nonlocal van der Waals functional, with spin. DFT starts from a learned potential's guess (PET-MAD or PET-OMat) where that lies near the starting structure, and from the starting structure too where the guess goes far. A few collinear magnetic orders are tried wherever a moment survives, and the relaxation keeps the starting symmetry unless such an order lowers it. All this is at 0 K, for perfectly ordered crystals, without zero-point energy, spin–orbit coupling or a Hubbard U. VASP gives the energies, forces and stresses, and our own optimiser moves the atoms and the cell, with the stress corrected for the finite cutoff."}, "notes": ["Its times may leave out other runs that it had begun."], "structure": {"relaxed_in": null, "starting_structure": "a measured one from the Crystallography Open Database", "before_relaxation": {"space_group": "I4_1cd", "cell": {"a": 15.787, "c": 19.799}, "sites": [["Ce", "16b", 0.0189, 0.1498, 0], ["Ce", "16b", 0.0196, 0.3455, 0.8804], ["Ce", "16b", 0.1383, 0.2067, 0.248], ["Ce", "16b", 0.1424, 0.3506, 0.0671], ["Sb", "16b", 0.1028, 0.2844, 0.6651], ["S", "8a", 0, 0, 0.0689], ["S", "16b", 0.0235, 0.1714, 0.3612], ["S", "16b", 0.0267, 0.3267, 0.5164], ["S", "16b", 0.0367, 0.3487, 0.1914], ["S", "16b", 0.038, 0.1475, 0.6945], ["S", "16b", 0.1569, 0.1666, 0.1011], ["S", "16b", 0.1589, 0.2464, 0.9411], ["S", "16b", 0.1606, 0.3267, 0.7778]]}}, "notes_on_the_results": {"notes": ["It was stopped before it finished."]}, "run_times": {"this_calculation": ["The learned potential PET-MAD, first guess at the structure, which DFT may not use (100 atoms): 19 s on 4 vCPUs (AMD EPYC).", "VASP, rVV10 single point, unfinished (100 atoms, 4 k-points, spin-polarised, light settings): 10 h on 32 vCPUs (AMD EPYC).", "Together these used 320 vCPU-hours."]}}